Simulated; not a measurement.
{"formula": "CdBeTe2", "space_group": "I-42d", "property": "relaxed structure and formation energy", "method": {"name": "r²SCAN+rVV10", "program": "dft", "known_error": "On compounds with a large volume per atom in our tests, it missed measured formation enthalpies by 0.06 eV per atom and volumes by 1.7% on average. Its competing phases and elements may have used one too. Put on one zero, their energies agreed within 0.13 meV per atom in nine of ten, but about one magnetic run in fifty ended in another state."}, "notes": ["A learned potential took the relaxation's first steps, and DFT finished it. No distortion of lower symmetry was looked for, except any that an order of spins or orbitals brings, so the crystal may be unstable against one.", "The values with spin–orbit coupling rest on a further run, with no atom moved. All the others leave it out.", "The hull is built from a list of measured and predicted phases of these elements, in the same method. Most of those were relaxed by a learned potential and then loosely by DFT, which in a few left the potential's cell as it was.", "The formation energy is relative to hcp Cd, hcp Be and trigonal Te.", "Our list of phases has no other structure of this formula, so none was compared.", "The gap in r²SCAN+rVV10 is typically 20 to 30% too narrow, by our tests.", "With spin–orbit coupling a gap in r²SCAN+rVV10 is usually too narrow, so it needn't be nearer the real one than the gap without."], "structure": {"cell": {"a": 6.141, "c": 11.774}, "sites": [["Cd", "4a", 0, 0, 0], ["Be", "4b", 0, 0, 0.5], ["Te", "8d", 0.3002, 0.25, 0.125]], "relaxed_in": "r²SCAN+rVV10", "before_relaxation": {"source": "a calculated one from the Alexandria database", "space_group": "I-42d", "cell": {"a": 6.197, "c": 11.894}, "sites": [["Cd", "4a", 0, 0, 0], ["Be", "4b", 0, 0, 0.5], ["Te", "8d", 0.3027, 0.25, 0.125]]}}, "values": {"formation_energy_eV_per_atom": -0.471, "energy_above_hull_meV_per_atom": 18, "cohesive_energy_eV_per_atom": 3.03, "band_gap_eV": 2.3, "gap_is_direct": false, "least_direct_gap_eV": 2.35, "density_g_per_cm3": 5.63, "volume_Å3_per_atom": 27.75, "magnetic_order": "none", "formation_energy_with_spin_orbit_eV_per_atom": -0.462, "band_gap_with_spin_orbit_eV": 2.04, "least_direct_gap_with_spin_orbit_eV": 2.07, "dimensions_of_bonding": 3, "is_polar": false, "nearest_neighbours_Å": {"Be–Te": 2.46, "Cd–Te": 2.81}, "neighbours": {"Cd": "4 Te at 2.81 Å [CdTe₄ tetrahedron, angles 106 to 117°]", "Be": "4 Te at 2.46 Å [BeTe₄ tetrahedron]", "Te": "2 Be at 2.46 Å (120° apart) and 2 Cd at 2.81 Å"}, "lowest_mixture_of_other_formulas": [{"formula": "BeTe", "space_group": "F-43m", "share_of_atoms": 0.5, "formation_energy_eV_per_atom": -0.461, "structure_is_from": "the Materials Project"}, {"formula": "CdTe", "space_group": "F-43m", "share_of_atoms": 0.5, "formation_energy_eV_per_atom": -0.517, "structure_is_from": "the Materials Project"}], "energy_above_that_mixture_meV_per_atom": 18}, "notes_on_the_results": {"notes": ["Through its 4 Te, Cd shares corners with 4 Cd (Cd–Te–Cd 98°) and 8 Be. Through its 4 Te, Be shares corners with 8 Cd and 4 Be (Be–Te–Be 120°).", "The relaxed crystal is itself among the listed phases, one built by analogy.", "No moments survive from a start with parallel spins.", "The band gap is indirect, from Γ to a point near k = (0, 0, 0.27). At their nearest, the two edges' k-points lie 0.14 Å⁻¹ apart. The least direct gap lies at Γ. Here k is in the reciprocal axes of the conventional cell."]}, "run_times": {"relaxation_and_ground_state": ["The learned potential PET-MAD, first guess at the structure, which DFT may not use (8 atoms): 20 s on 4 vCPUs (AMD EPYC).", "r²SCAN+rVV10 single point, 3 runs (8 atoms): from 6 s (32 k-points) to 16 s (75 k-points, spin-polarised) on 4 vCPUs (AMD EPYC), summing to 35 s.", "r²SCAN+rVV10 relaxation (8 atoms, 75 k-points, 5 steps): 17 s on 4 vCPUs (Intel Xeon).", "r²SCAN+rVV10 single point with band energies, 3 runs (8 atoms, 75 k-points): from 9 s (bands at 9 k-points) to 18 s (bands at 49 k-points) on 4 vCPUs (AMD EPYC), summing to 36 s.", "r²SCAN+rVV10+SOC single point with band energies, 2 runs (8 atoms, 32 k-points): 8 s (bands at 9 k-points) and 11 s (with a search for the band edges over many further k-points) on 16 vCPUs (AMD EPYC).", "Together these used 12 vCPU-minutes."]}}